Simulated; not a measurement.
{"formula": "PbYGaCl6", "space_group": "P4_2nm", "property": "electric field gradients and quadrupole couplings", "method": {"name": "r²SCAN+rVV10", "program": "dft", "known_error": "In our tests on 74 crystals, 83 quadrupole couplings of various elements lay typically 10% from the measured ones, and within 25% four times in five, though small ones can be far off."}, "notes": ["The gradients are for atoms at rest. Vzz is the tensor's principal value of largest size. A coupling is the size of eQVzz/h, for the isotope's tabulated quadrupole moment Q (Stone, IAEA, INDC(NDS)-0833, 2021). A site's number counts its element's sites in the structure's order.", "Spin–orbit coupling is left out, which can move the gradients at and beside Pb. In our tests it moved some heavy elements' by next to nothing, and Bi's in Bi₂Se₃ by over half.", "We haven't compared a gradient at Pb with measurement, so the known error doesn't cover it.", "The remaining notes are on the crystal's structure and ground state.", "The gap of a halide in r²SCAN+rVV10 is typically 25 to 35% too narrow, by our tests.", "With spin–orbit coupling a gap in r²SCAN+rVV10 is usually too narrow, so it needn't be nearer the real one than the gap without."], "caution": "Some of these results are doubtful; see the notes after them.", "structure": {"cell": {"a": 6.611, "c": 12.743}, "sites": [["Pb", "2a", 0, 0, 0], ["Y", "2a", 0, 0, 0.3344], ["Ga", "2a", 0, 0, 0.667], ["Cl", "4c", 0.1881, 0.1881, 0.1793], ["Cl", "4c", 0.1927, 0.1927, 0.4866], ["Cl", "4c", 0.2181, 0.2181, 0.8385]], "relaxed_in": "r²SCAN+rVV10", "starting_structure": "a calculated one from the Alexandria database"}, "values": {"sites": {"Pb": {"Vzz_1e21_V_per_m2": -4.35, "asymmetry": 0.37}, "Y": {"Vzz_1e21_V_per_m2": 2.05, "asymmetry": 0.59}, "Ga": {"Vzz_1e21_V_per_m2": 0.54, "asymmetry": 0.75, "isotope": "69Ga", "quadrupole_coupling_size_MHz": 2.24, "highest_NQR_line_MHz": 1.22}, "Cl1": {"Vzz_1e21_V_per_m2": -5.91, "asymmetry": 0.24, "Vzz_axis": "at right angles to c", "isotope": "35Cl", "quadrupole_coupling_size_MHz": 11.7, "highest_NQR_line_MHz": 5.89}, "Cl2": {"Vzz_1e21_V_per_m2": -6.22, "asymmetry": 0.87, "Vzz_axis": "at right angles to c", "isotope": "35Cl", "quadrupole_coupling_size_MHz": 12.3, "highest_NQR_line_MHz": 6.88}, "Cl3": {"Vzz_1e21_V_per_m2": 6.24, "asymmetry": 0.92, "Vzz_axis": "at 19° to its shortest bond (to Y)", "isotope": "35Cl", "quadrupole_coupling_size_MHz": 12.3, "highest_NQR_line_MHz": 6.98}}}, "ground_state": {"method": "r²SCAN+rVV10", "program": "dft", "energy_above_hull_meV_per_atom": 94, "magnetic_order": "none"}, "notes_on_the_results": {"notes": ["By Löwdin's projections, Cl1's p orbital along the axis of Vzz holds 1.90 electrons, and the two across it 1.77 each on average; Cl2's p orbital along the axis of Vzz holds 1.91 electrons, and the two across it 1.78 each on average; Cl3's p orbital along the axis of Vzz holds 1.75 electrons, and the two across it 1.86 each on average. These counts move charge from anions to cations, so they compare only between sites with like neighbours, and to about 0.03 electron. In our tests an imbalance of under 0.2 electron followed the gradient poorly.", "Where the asymmetry is near 1, Vzz's sign and axis say little."]}, "run_times": {"this_property": ["r²SCAN+rVV10 single point with electric field gradients (18 atoms, 64 k-points): 49 s on 4 vCPUs (Intel Xeon).", "r²SCAN+rVV10 single point (18 atoms, 64 k-points): 59 s on 4 vCPUs (Intel Xeon).", "Together these used 7.2 vCPU-minutes."]}}